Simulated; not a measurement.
{"material": "amorphous SiO₂/largely crystalline HfO₂ with an oxide layer of 75% Hg and 25% Ta", "family": "dipole layers between amorphous silica and largely crystalline hafnia", "design": {"dopant": "Hg", "codopant": "Ta", "share": 25}, "added_cations_1e14_per_cm2": {"Hg": 5.44, "Ta": 1.81}, "method": "Learned potentials made this structure. NEP89 quenched the two films, and PET-MAD relaxed them, and then, with every mass set to 25 u, melted the middle of the stack at 5000 K, held it at 3200 K for 4.5 ps, cooled it to 1400 K in 9 ps and then to 100 K, and relaxed it. r²SCAN at 500 eV (PAW, Γ point, dipole correction) then relaxed it for up to 12 steps, towards 0.12 eV/Å. Atoms tagged 0 stayed where the potentials put them, and those tagged 2 moved as one body. The undoped stacks' and crystalline oxides' values were calculated beforehand in the DFT code, with the same PAW files. A threshold shift is the vacuum step of a blank, which is the same stack with a layer of HfO₂, less this stack's.", "check_against_measurements": "This method missed its check: for six elements, differences between mean shifts were 0.32 V off, where 0.25 was allowed and predicting no change gives 0.44. That supports a large change's direction, and not its size. The other quantities are unchecked. No measured shift was compared for Hg.", "limits": "There is no silicon channel, gate metal or fixed charge, and the layer was put at the interface by hand. The potentials have no explicit long-range electrostatics. PET-MAD's energies favour large dipoles more than r²SCAN's do, so it probably exaggerates differences between layers. The slab's free faces can set its gap. The melt's height is fixed by an assumed volume for each oxide, which the added thickness mostly repeats.", "note": "This is one small glass. Its step scatters from glass to glass by 0.6 to 1.2 V, depending on the layer, so only the mean of many is a prediction. A state's shares are as the DFT code divides it among the atoms, and another division would give other shares.", "zero_of_the_shifts": "The blank only adds HfO₂ to HfO₂, which should shift nothing, yet its vacuum step lies 0.26 ± 0.05 V from that of the stack with no layer, for an unknown cause. So the zero of these shifts is unsure by about that much, and those from the blank were mostly more negative than the measured ones.", "r2SCAN": {"vacuum_step_hafnia_less_silica_eV": -0.579, "slab_gap_eV": 1.521, "highest_filled_state_shares": {"O": 0.87, "Si": 0.0, "Hf": 0.02, "Hg": 0.1, "Ta": 0.0}, "lowest_empty_state_shares": {"O": 0.46, "Si": 0.0, "Hf": 0.02, "Hg": 0.49, "Ta": 0.03}, "threshold_shift_V": -0.389, "largest_force_left_eV_per_angstrom": 0.62, "dopants": {"Hg": {"effective_coordination_number": 2.78, "oxygen_bond_angstrom": 2.139, "share_of_its_oxygens_on_Si": 0.15, "share_of_its_oxygens_on_Hf": 0.62}, "Ta": {"effective_coordination_number": 4.91, "oxygen_bond_angstrom": 1.941, "share_of_its_oxygens_on_Si": 0.18, "share_of_its_oxygens_on_Hf": 0.55}}, "Si_O_Si_bridges": 45, "oxygens_on_one_Si": 6, "O_O_bonds": 0}, "structure_from_the_learned_potentials": {"cell_angstrom": [10.5, 10.5, 29.0], "elements": "O O O Si O O Si O O Si Si Si O O Si Si O Si O Si O Si Si Si O O Si O Si O O O Si Si O O Si O O Si O O Si O O O O O O O O O O Si O Si Si O O Si O O O O O O O O Si O O O O Hf Hf O O O O O O O O Hf Hf O O Hf O O O Hf O O O O Hf Hf O O O O Hf O Hf O O O Hf O Hf Hf O O O O O Hf Hf Hf O O O Hf Hf O O Hf O Hf O O O Hf O Hf O O O O Hf O Hf O Hg O Ta O O O O Hg Hg Hg O Hg O O Ta O O Hg O", "tags": "0110111100111100010000100000110111010111101111010000110011100111100010102121122122212112121111111122221112222122121112211221221112222211211222111111111111111111111", "positions_angstrom": [[9.99, 1.163, 5.216], [9.156, 10.17, 15.367], [3.014, 4.842, 15.771], [6.334, 0.602, 7.006], [10.334, 8.425, 9.165], [6.67, 5.698, 16.419], [8.669, 3.996, 13.271], [3.18, 9.499, 10.065], [8.33, 4.993, 7.709], [7.31, 4.896, 8.973], [0.257, 1.771, 9.097], [4.6, 8.724, 9.793], [8.359, 9.344, 10.512], [10.372, 2.989, 10.052], [10.016, 8.405, 7.597], [2.273, 7.023, 6.826], [2.165, 5.665, 5.928], [8.028, 5.814, 15.563], [5.89, 4.426, 8.292], [10.462, 2.546, 6.005], [2.137, 4.033, 7.998], [7.879, 7.685, 5.783], [4.561, 4.045, 11.234], [8.198, 4.75, 6.092], [9.816, 9.944, 7.096], [5.176, 10.099, 6.454], [4.969, 8.501, 6.676], [7.59, 0.715, 5.988], [7.089, 2.733, 10.979], [7.828, 3.712, 9.926], [8.616, 7.689, 7.22], [2.48, 2.224, 14.322], [0.357, 4.053, 11.156], [9.916, 9.65, 10.143], [2.608, 6.528, 8.351], [7.437, 1.195, 10.752], [9.007, 10.452, 5.771], [1.306, 3.22, 12.147], [3.602, 4.631, 10.078], [7.152, 10.323, 9.985], [0.715, 9.833, 11.129], [3.49, 7.952, 6.232], [6.102, 6.599, 11.128], [7.905, 5.196, 14.039], [9.732, 0.58, 9.42], [5.504, 2.855, 10.682], [8.546, 9.016, 5.019], [9.662, 4.606, 12.091], [6.987, 0.029, 8.371], [0.841, 7.789, 6.875], [8.214, 6.169, 5.249], [1.482, 3.083, 5.645], [4.726, 7.368, 10.658], [2.552, 2.398, 12.738], [6.249, 7.796, 5.938], [5.566, 3.624, 6.893], [2.355, 5.135, 9.195], [6.934, 7.443, 12.205], [1.732, 1.147, 9.461], [2.477, 4.132, 6.413], [10.492, 2.224, 7.588], [7.542, 3.107, 12.474], [5.724, 9.719, 10.411], [2.673, 0.953, 11.937], [7.048, 6.238, 9.833], [5.664, 2.043, 7.206], [4.088, 3.887, 6.265], [4.992, 8.235, 8.265], [2.119, 0.096, 10.666], [6.736, 4.058, 5.845], [1.114, 5.209, 10.26], [9.41, 3.754, 5.662], [3.56, 0.375, 21.967], [9.106, 0.328, 19.837], [2.148, 5.632, 22.452], [2.662, 3.462, 18.11], [2.38, 9.037, 20.282], [8.768, 2.133, 23.931], [8.77, 9.129, 23.933], [2.496, 5.56, 20.336], [1.032, 0.382, 22.167], [6.284, 3.883, 22.167], [0.71, 9.133, 23.978], [6.432, 5.669, 18.51], [10.064, 0.381, 23.559], [2.314, 7.314, 18.259], [10.131, 5.782, 19.872], [2.148, 9.132, 22.452], [10.114, 8.204, 17.688], [8.769, 5.633, 23.934], [2.424, 2.215, 20.382], [9.132, 4.008, 19.893], [4.956, 2.226, 20.053], [8.154, 10.108, 18.197], [5.264, 3.95, 18.22], [4.343, 8.53, 14.991], [1.295, 9.227, 18.53], [6.477, 2.319, 18.404], [8.812, 7.376, 21.974], [3.518, 9.129, 23.925], [8.812, 0.377, 21.976], [0.71, 2.133, 23.98], [1.175, 2.072, 18.766], [5.51, 0.42, 18.381], [9.486, 3.045, 16.357], [6.284, 0.384, 22.166], [3.559, 3.879, 21.969], [1.031, 3.882, 22.164], [4.812, 7.382, 23.554], [7.646, 5.731, 20.358], [7.4, 9.133, 22.459], [2.146, 2.133, 22.451], [7.611, 9.121, 20.376], [5.958, 2.132, 23.98], [9.25, 4.999, 16.268], [7.75, 4.057, 18.511], [7.633, 1.945, 20.104], [4.811, 0.381, 23.552], [10.064, 3.881, 23.558], [3.833, 3.926, 19.802], [10.17, 2.152, 20.166], [1.033, 7.381, 22.166], [6.285, 7.383, 22.168], [3.704, 7.288, 19.84], [4.812, 3.881, 23.553], [5.958, 5.631, 23.981], [7.721, 7.402, 18.333], [6.339, 9.056, 18.642], [7.857, 2.105, 16.889], [7.398, 2.133, 22.458], [3.517, 2.13, 23.922], [3.519, 5.633, 23.923], [0.712, 5.631, 23.978], [10.064, 7.381, 23.558], [2.261, 9.331, 16.52], [9.06, 7.468, 19.852], [3.561, 7.377, 21.967], [4.976, 5.651, 20.03], [0.068, 0.428, 18.328], [8.809, 3.88, 21.976], [7.399, 5.632, 22.46], [5.958, 9.134, 23.98], [3.989, 0.451, 19.89], [10.429, 3.715, 18.232], [0.675, 10.006, 15.536], [2.576, 0.461, 18.503], [2.797, 3.043, 16.114], [4.87, 9.088, 20.084], [5.526, 5.221, 11.769], [5.068, 7.38, 18.202], [6.664, 9.048, 16.539], [1.05, 5.612, 18.073], [6.716, 0.654, 14.167], [3.7, 6.881, 16.223], [10.255, 9.102, 20.106], [5.812, 8.047, 13.735], [3.804, 3.385, 12.474], [8.501, 7.365, 15.414], [8.536, 8.871, 16.611], [1.014, 2.296, 16.497], [4.341, 2.013, 16.351], [4.33, 10.451, 15.897], [9.401, 3.037, 14.34]]}, "structure_after_r2SCAN": {"cell_angstrom": [10.5, 10.5, 29.0], "elements": "O O O Si O O Si O O Si Si Si O O Si Si O Si O Si O Si Si Si O O Si O Si O O O Si Si O O Si O O Si O O Si O O O O O O O O O O Si O Si Si O O Si O O O O O O O O Si O O O O Hf Hf O O O O O O O O Hf Hf O O Hf O O O Hf O O O O Hf Hf O O O O Hf O Hf O O O Hf O Hf Hf O O O O O Hf Hf Hf O O O Hf Hf O O Hf O Hf O O O Hf O Hf O O O O Hf O Hf O Hg O Ta O O O O Hg Hg Hg O Hg O O Ta O O Hg O", "tags": "0110111100111100010000100000110111010111101111010000110011100111100010102121122122212112121111111122221112222122121112211221221112222211211222111111111111111111111", "positions_angstrom": [[9.99, 1.163, 5.216], [8.998, 10.253, 14.957], [3.152, 4.834, 15.359], [6.334, 0.602, 7.006], [10.315, 8.408, 9.169], [6.636, 5.831, 16.168], [8.656, 4.012, 13.163], [3.152, 9.458, 9.998], [8.33, 4.993, 7.709], [7.31, 4.896, 8.973], [0.238, 1.735, 9.075], [4.582, 8.704, 9.775], [8.338, 9.331, 10.519], [10.36, 2.95, 10.034], [10.016, 8.405, 7.597], [2.273, 7.023, 6.826], [2.165, 5.665, 5.928], [7.986, 5.966, 15.274], [5.89, 4.426, 8.292], [10.462, 2.546, 6.005], [2.137, 4.033, 7.998], [7.879, 7.685, 5.783], [4.556, 4.04, 11.224], [8.198, 4.75, 6.092], [9.816, 9.944, 7.096], [5.176, 10.099, 6.454], [4.969, 8.501, 6.676], [7.59, 0.715, 5.988], [7.066, 2.709, 10.956], [7.814, 3.708, 9.93], [8.616, 7.689, 7.22], [2.389, 2.043, 14.184], [0.355, 4.039, 11.095], [9.892, 9.628, 10.145], [2.608, 6.528, 8.351], [7.401, 1.17, 10.754], [9.007, 10.452, 5.771], [1.305, 3.214, 12.095], [3.585, 4.63, 10.087], [7.131, 10.302, 9.976], [0.707, 9.834, 11.114], [3.49, 7.952, 6.232], [6.075, 6.59, 11.094], [7.845, 5.242, 13.835], [9.709, 0.551, 9.411], [5.485, 2.847, 10.664], [8.546, 9.016, 5.019], [9.654, 4.604, 12.011], [6.987, 0.029, 8.371], [0.841, 7.789, 6.875], [8.214, 6.169, 5.249], [1.482, 3.083, 5.645], [4.69, 7.347, 10.643], [2.547, 2.353, 12.621], [6.249, 7.796, 5.938], [5.566, 3.624, 6.893], [2.353, 5.137, 9.182], [6.899, 7.475, 12.153], [1.712, 1.101, 9.392], [2.477, 4.132, 6.413], [10.492, 2.224, 7.588], [7.549, 3.048, 12.461], [5.7, 9.695, 10.41], [2.717, 0.932, 11.819], [7.044, 6.245, 9.821], [5.664, 2.043, 7.206], [4.088, 3.887, 6.265], [4.992, 8.235, 8.265], [2.104, 0.057, 10.589], [6.736, 4.058, 5.845], [1.096, 5.203, 10.222], [9.41, 3.754, 5.662], [3.65, 0.541, 21.692], [9.19, 0.482, 19.549], [2.237, 5.798, 22.177], [2.837, 3.559, 17.79], [2.516, 9.279, 19.96], [8.858, 2.299, 23.656], [8.86, 9.295, 23.657], [2.603, 5.726, 20.0], [1.122, 0.548, 21.891], [6.373, 4.05, 21.892], [0.8, 9.299, 23.703], [6.566, 5.796, 18.303], [10.154, 0.548, 23.284], [2.414, 7.594, 17.96], [10.277, 6.038, 19.67], [2.238, 9.298, 22.177], [10.272, 8.434, 17.197], [8.859, 5.8, 23.659], [2.502, 2.408, 20.094], [9.31, 4.272, 19.668], [5.035, 2.371, 19.823], [8.251, 10.252, 17.844], [5.409, 4.103, 18.015], [4.178, 8.555, 14.797], [1.406, 9.467, 18.166], [6.527, 2.444, 18.306], [8.901, 7.542, 21.699], [3.608, 9.296, 23.65], [8.902, 0.543, 21.7], [0.799, 2.299, 23.704], [1.266, 2.277, 18.493], [5.616, 0.58, 18.127], [9.45, 3.357, 16.308], [6.374, 0.55, 21.891], [3.648, 4.045, 21.693], [1.12, 4.048, 21.889], [4.901, 7.548, 23.278], [7.764, 5.855, 20.039], [7.49, 9.299, 22.184], [2.236, 2.299, 22.176], [7.722, 9.295, 20.072], [6.047, 2.298, 23.705], [9.228, 5.278, 16.06], [7.992, 4.116, 18.182], [7.695, 2.026, 19.883], [4.901, 0.547, 23.277], [10.154, 4.047, 23.283], [3.923, 4.091, 19.564], [10.216, 2.379, 19.829], [1.123, 7.547, 21.89], [6.375, 7.55, 21.893], [3.783, 7.474, 19.558], [4.901, 4.048, 23.278], [6.048, 5.798, 23.706], [7.864, 7.57, 18.012], [6.437, 9.212, 18.356], [7.754, 2.254, 16.556], [7.488, 2.299, 22.183], [3.606, 2.296, 23.647], [3.608, 5.799, 23.648], [0.801, 5.797, 23.703], [10.154, 7.547, 23.282], [2.113, 9.838, 16.169], [9.143, 7.649, 19.642], [3.65, 7.544, 21.692], [5.09, 5.833, 19.777], [0.138, 0.654, 18.06], [8.899, 4.046, 21.7], [7.489, 5.799, 22.185], [6.048, 9.3, 23.704], [4.054, 0.563, 19.639], [10.649, 4.079, 18.023], [0.544, 10.568, 15.145], [2.69, 0.671, 18.207], [2.842, 3.107, 15.837], [4.991, 9.216, 19.789], [5.523, 5.215, 11.763], [5.191, 7.476, 17.907], [6.656, 9.177, 16.233], [1.23, 5.892, 17.768], [6.858, 0.701, 15.403], [4.288, 6.558, 16.02], [10.37, 9.244, 19.711], [5.654, 8.151, 13.534], [3.804, 3.358, 12.47], [8.41, 7.509, 15.091], [8.694, 8.939, 16.324], [0.97, 2.548, 16.265], [4.401, 2.044, 15.95], [4.146, 10.487, 15.532], [9.411, 3.184, 14.328]]}, "run_times": ["melt and quench of 2 cells with the learned potential PET-MAD, 64 runs (163 atoms): 2,090 to 4,747 s each on 4 vCPUs (AMD EPYC, Intel Xeon).", "r²SCAN relaxation, 121 runs (163 atoms): 178 to 1,068 s each on 16 vCPUs (AMD EPYC, Intel Xeon).", "HSE06 single point, 3 runs (163 atoms): 569 to 988 s each on 16 vCPUs (AMD EPYC, Intel Xeon)."]}